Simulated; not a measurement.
{"formula": "Cs3Nb5O14", "space_group": "P31m", "property": "relaxed structure and formation energy", "method": {"name": "r²SCAN", "program": "dft", "known_error": "On oxides and halides in our tests, it missed measured formation enthalpies by 0.07 eV per atom and volumes by 1% on average. Its competing phases and elements may have used any of our builds. Put on one zero, their energies agreed within 0.13 meV per atom in nine of ten, but about one magnetic run in fifty ended in another state."}, "notes": ["A learned potential took the relaxation's first steps, and DFT finished it. No distortion of lower symmetry was looked for, except any that an order of spins or orbitals brings, so the crystal may be unstable against one.", "The hull is built from a list of measured and predicted phases of these elements, in the same method. Most of those were relaxed by a learned potential and then loosely by DFT, which in a few left the potential's cell as it was.", "In our tests the cohesive energies of 22 transition metals missed by 0.4 eV per atom on average, and a compound carries its elements' errors in proportion.", "A label such as Nb1 counts that element's sites, in the structure's order.", "The formation energy is relative to bcc Cs, bcc Nb and O₂ molecules.", "Our list of phases has no other structure of this formula, so none was compared.", "In a wide-gap oxide of Ti, V, Nb, Ta, Mo or W, the gap in r²SCAN is typically 0 to 15% below the measured edge of absorption, by our tests."], "structure": {"cell": {"a": 9.326, "c": 5.644}, "sites": [["Cs", "3c", 0.3807, 0, 0], ["Nb", "2b", "1/3", "2/3", 0.4864], ["Nb", "3c", 0.7704, 0, 0.5029], ["O", "2b", "1/3", "2/3", 0.7988], ["O", "3c", 0.1689, 0, 0.4458], ["O", "3c", 0.7447, 0, 0.8082], ["O", "6d", 0.1674, 0.7089, 0.3798]], "relaxed_in": "r²SCAN", "before_relaxation": {"source": "a guess, made by putting other elements into a known structure and scaling its cell", "space_group": "P31m", "cell": {"a": 9.538, "c": 5.779}, "sites": [["Cs", "3c", 0.3878, 0, 0], ["Nb", "2b", "1/3", "2/3", 0.4768], ["Nb", "3c", 0.7696, 0, 0.4926], ["O", "2b", "1/3", "2/3", 0.7856], ["O", "3c", 0.1674, 0, 0.4326], ["O", "3c", 0.7474, 0, 0.7939], ["O", "6d", 0.1698, 0.7088, 0.3653]]}}, "values": {"formation_energy_eV_per_atom": -2.752, "energy_above_hull_meV_per_atom": 68, "cohesive_energy_eV_per_atom": 6.11, "band_gap_eV": 4.14, "gap_is_direct": false, "least_direct_gap_eV": 4.3, "density_g_per_cm3": 4.25, "volume_Å3_per_atom": 19.33, "magnetic_order": "none", "dimensions_of_bonding": 3, "is_polar": true, "nearest_neighbours_Å": {"Nb–O": 1.74, "Cs–O": 3.13}, "neighbours": {"Cs": "11 O at 3.13 to 3.70 Å [4 more O at 4.26 to 4.39 Å]", "Nb1": "4 O (1 at 1.76 and 3 at 1.88 Å) [NbO₄ tetrahedron]", "Nb2": "5 O (1 at 1.74, 2 at 1.95 and 2 at 2.04 Å) [NbO₅ square pyramid]", "O1": "1 Nb at 1.76 Å and 3 Cs at 3.13 Å", "O2": "2 Nb at 1.95 Å (144° apart) and 2 Cs at 3.20 and 3.70 Å", "O3": "1 Nb at 1.74 Å and 3 Cs (2 at 3.32 and 1 at 3.56 Å)", "O4": "2 Nb at 1.88 and 2.04 Å (141° apart) and 2 Cs at 3.24 and 3.41 Å"}, "shortest_distances_of_other_pairs_Å": {"Nb–Nb": 3.69}, "lowest_mixture_of_other_formulas": [{"formula": "Cs2Nb4O11", "space_group": "Pnna", "share_of_atoms": 0.773, "formation_energy_eV_per_atom": -2.846, "structure_is_from": "the Materials Project"}, {"formula": "CsNbO3", "space_group": "P2_1/c", "share_of_atoms": 0.227, "formation_energy_eV_per_atom": -2.732, "structure_is_from": "the Materials Project"}], "energy_above_that_mixture_meV_per_atom": 68}, "notes_on_the_results": {"notes": ["Through its 4 O, Nb1 shares corners with 3 Nb (Nb–O–Nb 141°). Through its 5 O, Nb2 shares corners with 4 Nb (Nb–O–Nb 141 to 144°). That count leaves out Cs.", "No moments survive from a start with parallel spins.", "The band gap is indirect, from L to Γ. The least direct gap lies at Γ."]}, "run_times": {"relaxation_and_ground_state": ["The learned potential PET-MAD, first guess at the structure, which DFT may not use (22 atoms): 9 s on 4 vCPUs (Intel Xeon).", "r²SCAN single point, 2 runs (22 atoms): 36 s (112 k-points) and 49 s (36 k-points, spin-polarised) on 4 vCPUs (Intel Xeon).", "r²SCAN relaxation (22 atoms, 36 k-points, 7 steps): 14 s on 16 vCPUs (Intel Xeon).", "r²SCAN single point with band energies, 2 runs (22 atoms, 36 k-points): 13 s (bands at 21 k-points) and 19 s (bands at 46 k-points) on 16 vCPUs (Intel Xeon).", "Together these used 19 vCPU-minutes."]}}